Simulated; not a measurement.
{"formula": "AgScP2O7", "space_group": "C2", "property": "refractive index and optical absorption", "method": {"name": "r²SCAN by independent particles, moved to HSE06's gap, without excitons, local fields, phonons or spin–orbit coupling", "program": "dft", "known_error": "In our tests on 54 crystals with direct gaps over 1.2 eV, it missed the refractive index measured below the gap by 3% on average, while Abbe numbers were about a quarter too high, and absorption near the edge was often only half the measured."}, "notes": ["Coordinates of k are in the reciprocal axes of the conventional cell.", "The remaining notes are on the crystal's structure and ground state.", "r²SCAN puts Cu's and Ag's filled d levels too high, so such a compound's gap is typically 0.8 to 1.5 eV too narrow, and can close."], "structure": {"cell": {"a": 6.813, "b": 8.518, "c": 4.669, "beta": 100.95}, "sites": [["Ag", "2a", 0, 0, 0], ["Sc", "2a", 0, 0.6177, 0], ["P", "4c", 0.2007, 0.2852, 0.417], ["O", "2b", 0, 0.212, 0.5], ["O", "4c", 0.1481, 0.7913, 0.2994], ["O", "4c", 0.1498, 0.443, 0.2728], ["O", "4c", 0.2385, 0.6635, 0.7899]], "relaxed_in": "r²SCAN", "starting_structure": "a calculated one from the Open Quantum Materials Database"}, "values": {"refractive_index_at_long_wavelengths": 1.73, "electronic_permittivity": 3.01, "refractive_index_at_589_nm": 1.75, "refractive_index_at_589_nm_by_polarisation": {"at 37° from c": 1.74, "at 48° from a": 1.76, "along b": 1.76}, "birefringence_at_long_wavelengths": 0.022, "birefringence_at_589_nm": 0.023, "abbe_number": 56, "onset_of_direct_absorption_at_1_per_μm_eV": 5.36, "onset_above_band_gap_eV": 0.4, "onset_of_direct_absorption_at_10_per_μm_eV": 6.47, "direct_absorption_at_589_nm_per_μm": 0, "efficiency_of_an_ideal_solar_cell_0.5_μm_thick_by_direct_absorption_percent": 0.0}, "ground_state": {"method": "r²SCAN", "program": "dft", "energy_above_hull_meV_per_atom": 15, "magnetic_order": "none"}, "notes_on_the_results": {"notes": ["Every transition is moved up by 1.61 eV, which makes the least direct gap 5.36 eV, as in HSE06. The band gap in HSE06 is 4.96 eV, and without phonons nothing is absorbed between the two.", "The transition across r²SCAN's least direct gap, at a point near k = (0.7, 0, 0.1), is weak: its Kane energy 2|p|²/m is 0.12 eV, as a mean over polarisations. No transition at that point up to 3.0 eV higher has a mean Kane energy of 1 eV.", "The polarisations' onsets lie close together: their spread, from where one reaches 1 per μm to where all do, is 0.06 eV.", "Up to 12 eV, the mean ε₂, smoothed by 0.1 eV, has peaks of 0.54 at 5.6 eV, 1.1 at 6.8 eV, 2.2 at 7.8 eV and 3.2 at 10.0 eV.", "The onsets share the error of HSE06's gap. In our tests on crystals other than halides to which it gave 4 to 6 eV, HSE06 missed 14 measured band gaps by 0.4 eV on average, nearly always too narrow, and 28 edges of absorption by as much, either way.", "The remaining notes are on the crystal's structure and ground state.", "The crystal lies 15 meV per atom above another structure of this formula, one built by analogy with a form of AgInP₂O₇, in space group P2_1/c."]}, "run_times": {"this_property": ["HSE06 single point with band energies (11 atoms, 48 k-points, bands at 6 k-points): 13 s on 16 vCPUs (AMD EPYC).", "r²SCAN single point with independent-particle optics (11 atoms, 144 k-points, 72-point k-mesh for the optics, 77 bands, k·p interpolation between the k-points): 38 s on 4 vCPUs (AMD EPYC).", "r²SCAN single point with independent-particle optics (11 atoms, 144 k-points, 1 k-point for the optics, 24 empty bands): 22 s on 4 vCPUs (AMD EPYC).", "Together these used 7.5 vCPU-minutes."]}}